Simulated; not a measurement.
{"formula": "Sr2SmNbO6", "space_group": "P2_1/c", "property": "refractive index and optical absorption", "method": {"name": "r²SCAN by independent particles, moved to HSE06's gap, without excitons, local fields, phonons or spin–orbit coupling", "program": "our DFT code"}, "notes": ["The 4f electrons of Sm are held in the core, so every transition from or to them is missing, and the real crystal can absorb light below these onsets.", "The onsets share the error of HSE06's gap. In our tests on 35 oxides of early transition metals to which it gave over 4 eV, HSE06's gap was always wider than the measured one, mostly an edge of absorption, by 1.0 eV on average.", "The remaining notes are on the crystal's structure and ground state.", "Sm is calculated as trivalent, with its 4f electrons held in the core, so their moment and levels are left out. Its PAW file is pslibrary's, regenerated with an added f projector that was set by agreement with VASP.", "Sm's empty 4f level may really lie below the conduction band, and narrow the gap.", "The gap in r²SCAN is usually too narrow, unless a real 4f level lies inside it."], "caution": "The crystal's structure or ground state is in some doubt; see the notes after the results.", "structure": {"cell": {"a": 5.845, "b": 5.969, "c": 10.15, "beta": 124.89}, "sites": [["Sr", "4e", 0.2599, 0.0428, 0.7491], ["Sm", "2a", 0, 0, 0], ["Nb", "2d", 0.5, 0, 0.5], ["O", "4e", 0.1789, 0.0313, 0.2695], ["O", "4e", 0.2712, 0.6898, 0.0454], ["O", "4e", 0.3653, 0.2258, 0.0515]], "relaxed_in": "r²SCAN", "starting_structure": "a calculated one from the Materials Project"}, "values": {"refractive_index_at_long_wavelengths": 2.01, "electronic_permittivity": 4.05, "refractive_index_at_589_nm": 2.06, "refractive_index_at_589_nm_by_polarisation": {"nearly perpendicular to the ab plane": 2.05, "along b": 2.06, "at 7° from a": 2.06}, "birefringence_at_long_wavelengths": 0.012, "birefringence_at_589_nm": 0.013, "abbe_number": 31, "onset_of_direct_absorption_at_1_per_μm_eV": 5.04, "onset_above_band_gap_eV": 0.24, "onset_of_direct_absorption_at_10_per_μm_eV": 5.19, "direct_absorption_at_589_nm_per_μm": 0, "efficiency_of_an_ideal_solar_cell_0.5_μm_thick_by_direct_absorption_percent": 0.0}, "ground_state": {"method": "r²SCAN", "program": "our DFT code", "energy_above_hull_meV_per_atom": 0, "magnetic_order_without_4f_moments": "none"}, "notes_on_the_results": {"notes": ["Every transition is moved up by 1.05 eV, which makes the least direct gap 4.91 eV, as in HSE06. The band gap in HSE06 is 4.80 eV, and without phonons nothing is absorbed between the two.", "The transition across r²SCAN's least direct gap, at Γ, is forbidden or nearly so: its Kane energy 2|p|²/m is under 0.01 eV. The first transition at that point whose mean Kane energy is 1 eV or more lies 0.17 eV higher.", "The polarisations' onsets lie close together: their spread, from where one reaches 1 per μm to where all do, is 0.05 eV.", "Up to 12 eV, the mean ε₂, smoothed, has peaks of 6.8 at 6.2 eV, 3.8 at 7.9 eV and 5.4 at 9.2 eV.", "The remaining notes are on the crystal's structure and ground state.", "Learned potentials relaxed some other structures of this formula and put them higher, and DFT didn't calculate them, so one may still be lower."], "on_the_method": {"known_error": "We have no test with 4f electrons held in the core, and in our tests on 54 other crystals with direct gaps over 1.2 eV, it missed the refractive index measured below the gap by 3% on average."}}, "run_times": {"this_property": ["Our DFT code, HSE06 single point with band energies (20 atoms, 24 k-points, bands at 8 k-points): 2.2 min on 16 vCPUs (AMD EPYC).", "Our DFT code, r²SCAN single point with independent-particle optics, 2 runs (20 atoms, 60 k-points): 37 s (1 k-point for the optics, 76 empty bands) and 7.8 min (102 empty bands) on 4 vCPUs (AMD EPYC).", "Together these used 69 vCPU-minutes."]}}